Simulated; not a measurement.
{"formula": "Ca3Ir", "space_group": "Cmcm", "property": "one free layer's structure and bands, and the energy to peel it off the crystal", "method": {"name": "r²SCAN+rVV10", "program": "dft", "known_error": "In our tests its exfoliation energies lay within the wide scatter of measurements for three crystals and 35% under the one measurement for a fourth, and of gapless layers only graphene has been compared, whose work function it put 0.3 eV too low."}, "notes": ["The layer's values leave out spin–orbit coupling.", "The layer was relaxed with about 14 Å of vacuum between its images, keeping its symmetry, and wasn't tested for distortions or unstable vibrations. Its cell is converged to about 0.3% by its stress, with any steps made between relaxations in fixed cells.", "The space group and the ground state are the bulk crystal's, as are the sizes of the errors in the later notes, though their warnings about the method hold for the layer too."], "caution": "Some of these results are doubtful; see the notes after them.", "values": {"exfoliation_energy_meV_per_Å2": 56.3, "exfoliation_energy_meV_per_atom": 267, "layer_band_gap_eV": 0.0, "layer_states_at_fermi_level_per_eV_per_atom": 0.47, "layer_work_function_eV": 3.04, "layer_magnetic_order": "none", "layer_thickness_between_outermost_nuclei_Å": 4.11, "layer_strain_when_freed_percent": {"least": -1.7, "greatest": 0.3}, "layer_spacing_in_the_crystal_Å": 6.07, "shortest_contact_between_layers_Å": 3.87}, "structure": {"free_layer": {"layer_group_in_its_standard_setting": "pmmn", "cell": {"a": 4.056, "b": 9.219, "gamma": 90.0}, "columns": ["element", "x", "y", "height_Å"], "atoms": [["Ca", 0.75, 0.25, -2.055], ["Ca", 0.25, 0.57, -1.194], ["Ca", 0.25, 0.93, -1.194], ["Ca", 0.75, 0.07, 1.194], ["Ca", 0.75, 0.43, 1.194], ["Ca", 0.25, 0.75, 2.055], ["Ir", 0.25, 0.25, -0.138], ["Ir", 0.75, 0.75, 0.138]], "relaxed_in": "r²SCAN+rVV10"}, "bulk_crystal": {"cell": {"a": 4.126, "b": 12.138, "c": 9.196}, "sites": [["Ca", "4c", 0, 0.0793, 0.25], ["Ca", "8f", 0, 0.3474, 0.0673], ["Ir", "4c", 0, 0.7455, 0.25]], "relaxed_in": "r²SCAN+rVV10", "starting_structure": "a calculated one from the Alexandria database"}}, "ground_state": {"method": "r²SCAN+rVV10", "program": "dft", "energy_above_hull_meV_per_atom": 19, "magnetic_order": "none"}, "notes_on_the_results": {"notes": ["The shortest contact between the crystal's layers is Ca–Ca, which may be partly a chemical bond, unlike those in the van der Waals crystals of our tests.", "The remaining notes are on the crystal's structure and ground state.", "The crystal lies 19 meV per atom above another structure of this formula, one from Alexandria in space group Pnma."]}, "run_times": {"this_property": ["r²SCAN+rVV10 single point, 14 runs (8 atoms): from 19 s to 51 s (both of those: 924 k-points) on 16 vCPUs (AMD EPYC), summing to 7.6 min.", "r²SCAN+rVV10 single point, 2 runs (8 atoms, 84 k-points, cell with vacuum): 26 to 29 s each on 4 vCPUs (AMD EPYC).", "r²SCAN+rVV10 relaxation in a fixed cell, 4 runs (8 atoms, 84 k-points, cell with vacuum): from 16 s (3 steps) to 22 s (4 steps) on 16 vCPUs (AMD EPYC), summing to 71 s.", "r²SCAN+rVV10 single point with band energies (8 atoms, 84 k-points, bands at 100 k-points, cell with vacuum): 19 s on 16 vCPUs (AMD EPYC).", "Together these used 2.5 vCPU-hours."]}}